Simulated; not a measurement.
{"formula": "CaF2", "space_group": "Fm-3m", "property": "infrared spectrum", "method": {"name": "r²SCAN, from the harmonic vibrations at Γ and the Born charges", "program": "dft", "known_error": "In our tests of r²SCAN on 200 measured infrared and Raman lines of 41 crystals, half of the frequencies were within 1.6% and nine in ten within 7%, soft ones worst, but no intensity was compared with a measurement."}, "notes": ["By symmetry, the optical modes are T2g, seen in Raman spectra alone; and T1u, seen in infrared spectra alone.", "Only a few kinds of bond are examined in naming a mode's motion, so it may also stretch others.", "The lines are at their harmonic, transverse frequencies. Stability away from Γ wasn't calculated. Intensities are areas, averaged over directions and for a mole of the formula as it's written. A relative one has the largest as 100, and is null where symmetry forbids the line. Only the main shares of the kinetic energy are given.", "The remaining notes are on the crystal's structure and ground state.", "The gap of a halide in r²SCAN is typically 25 to 35% too narrow, by our tests."], "caution": "The crystal's structure or ground state is in some doubt; see the notes after the results.", "structure": {"cell": {"a": 5.439}, "sites": [["Ca", "4a", 0, 0, 0], ["F", "8c", 0.25, 0.25, 0.25]], "relaxed_in": "r²SCAN", "starting_structure": "a calculated one from the Open Quantum Materials Database"}, "values": {"infrared_active_lines": 1, "strongest_line_cm-1": 262, "its_intensity_km_per_mol": 824, "total_intensity_km_per_mol": 824, "highest_polar_longitudinal_frequency_cm-1": 475, "lines": [{"frequency_cm-1": 262, "symmetry": "T1u", "relative_intensity": 100, "raman_active": false, "kinetic_energy": "F 51%, Ca 49%", "motion": "stretches Ca–F"}, {"frequency_cm-1": 328, "symmetry": "T2g", "relative_intensity": null, "raman_active": true, "kinetic_energy": "F 100%"}]}, "measured": ["Measured: zone-centre LO phonon 474 cm⁻¹ (fluorite, 100 K).", "Measured: zone-centre LO phonon 473 cm⁻¹ (fluorite)."], "ground_state": {"method": "r²SCAN", "program": "dft", "energy_above_hull_meV_per_atom": 0, "magnetic_order": "none"}, "notes_on_the_results": {"notes": ["The Born charges, as means over directions and each element's atoms, are 2.34 for Ca and −1.17 for F. A flat surface's strongest phonon polariton, at which the permittivity is −1, lies at 420 cm⁻¹.", "The remaining notes are on the crystal's structure and ground state.", "The crystal's relaxation began in space group Immm with 3 atoms in the primitive cell, and ended within 0.03 Å of the higher symmetry of space group Fm-3m.", "Only estimates put some other structures of this formula higher, so one may still be lower. They rest partly on a stored DFT result in the DFT code's r²SCAN+rVV10, shifted by a fit to the scale of the DFT code's r²SCAN, and partly on a structure that a learned potential relaxed, and DFT didn't."]}, "run_times": {"this_property": ["r²SCAN DFPT Γ-point phonons, permittivity and Born charges with their ground state (3 atoms, 6×6×6 k-mesh, further k-points of its own for the field's response): 18 s on 4 vCPUs (Intel Xeon)."]}}